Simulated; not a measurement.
{"compound": "Al(NH3)Cl3", "formula": "H3AlCl3N", "g_per_mol": 150.4, "ligands_with_charges_guessed_from_their_bond_lengths": {"NH3": "N, bound by 1 N", "Cl": "[Cl-], bound by 1 Cl"}, "crystal": "The start is a measured structure (Semenenko et al., 1978, Koordinatsionnaya Khimiya (= Coordination Chemistry (USSR)) 4 1649; COD 1530734). As it's used here, it's in Pbca and is made of molecules, with 8 H3AlCl3N in a primitive cell.", "method": "Plane-wave PAW DFT in VASP 6.6.1, at 520 eV, without spin–orbit coupling. rev-vdW-DF2 relaxed the crystal, with its cell and in its starting symmetry unless a mode at Γ proved clearly unstable, and the free molecule. r²SCAN-D4, r²SCAN+rVV10 and, in all but the dearest crystals, PBE0-D4 are single points on those structures. The compound is taken to stay this crystal and to evaporate whole: melting, other crystal forms, the loss of a ligand and decomposition weren't calculated, so a value doesn't show that it can be sublimed. Each molecule is in a cube that keeps it over 9 Å from its images, with a dipole correction. The crystal's k-mesh is 2×2×2 for its energies, in a primitive cell of 9.8×9.9×11.5 Å. PBE0's exact exchange is cut off at 7 Å in both phases. No larger or smaller molecule was tried in the vapour. Every method shares rev-vdW-DF2's harmonic vibrations. The crystal has no thermal expansion or disorder, which overstates the entropy of sublimation and the pressure. The gas is ideal, with one conformer and any mirror image. Above its melting point the real pressure is the liquid's, which is lower. The vibrations come from finite differences, of 0.007 Å in the gas and 0.015 Å in the crystal, in a cell of 128 atoms at one k-point, with Phonopy and no dipole–dipole correction. Imaginary modes count as real, and none as under 8 cm⁻¹. By our own approximation, each group that can turn has a weak further spring, so that its entropy tends to a free rotor's and doesn't grow without limit.", "known_errors": ["In a check against measurements, rev-vdW-DF2 met our marks for enthalpies and temperatures, but missed our mark for changes between like compounds. They're mostly halides, carbonyls, cyclopentadienyls and β-diketonates, with no amide or alkoxide. Some vibrations, single points and gases' shapes were redone after its first scores.", "On 69 measured crystals the enthalpy's mean error was 13% in rev-vdW-DF2, 13% in r²SCAN-D4, 19% in r²SCAN+rVV10 and 11% in PBE0-D4, with biases of +8%, +3%, +17% and +3%. Part of that is the measurements', as two of one compound differ by 13% on average, in the 39 that have several. In rev-vdW-DF2 the change between 92 like pairs was off by 14 kJ/mol (81% of its mean size), with the right sign in 40 of the 53 changes of 10 kJ/mol or more.", "On 29, the kelvins at which a measured pressure is reached were off by 8%, 12%, 8% and 12%, in that order of methods, and the pressures by a mean 1.0, 1.6, 1.0 and 1.7 powers of ten. For the 16 metal-organics, hypothetical packings included, log10 of the calculated pressure over the measured one averaged +1.2, +1.9, +0.1 and +2.4, and 9 M(acac)3's entropies of sublimation were 12 to 20% too high, which r²SCAN+rVV10's high enthalpies offset.", "Hypothetical packings were off by 24% in 25 enthalpies and 15% in 6 temperatures, in rev-vdW-DF2. The worst temperature, ZrBr4's, was off by -44%.", "A second DFT program, our DFT code, repeated 44 early crystals' static energies on the same structures. It differed by a mean 1.5% in r²SCAN+rVV10, but was always lower in rev-vdW-DF2: by 4 to 7% for compounds with carbon, and by up to 18% for halides.", "In small crystals, 680 eV (six tested) or finer grids (five) moved the static energies by 0.6% at most. Another 3 Å on the least vacuum and the mesh's least repeat (eleven) moved them by up to 0.3%, or 2% in SbI3. A larger cell for the vibrations moved six crystals' entropies by up to 1.6%, and their lowest optical modes by up to 7%, but in 39 whose first cell had forces of over 0.04 eV/Å it moved the entropy by up to 6%, and in 17 of those a low mode by 10 to 58%. ", "For a random 30 early molecules of over 35 atoms, a longer search of the gas's shapes, from another seed, gained at most 0.6 kJ/mol (0.3% of the static energy). "], "spin": {"net_unpaired_electrons": "0", "about": "No other spin of the crystal's own molecule was calculated."}, "sublimation": [{"change": "Al(NH3)Cl3, crystal → Al(NH3)Cl3, gas", "static_energy_kJ_per_mol": {"rev-vdW-DF2": 111.6, "r²SCAN-D4": 107.3, "r²SCAN+rVV10": 113.7, "PBE0-D4": 111.5, "range": "6.4 kJ/mol, 6% of their mean size"}, "enthalpy_at_298_K_kJ_per_mol": {"rev-vdW-DF2": 107.2, "r²SCAN-D4": 102.9, "r²SCAN+rVV10": 109.3, "PBE0-D4": 107.1, "range": "6.4 kJ/mol, 6% of their mean size"}, "entropy_at_298_K_and_1_bar_J_per_mol_K": 184, "zero_point_change_kJ_per_mol": -2.4}], "vapour_pressure_over_the_crystal": {"°C": [25, 125, 175, 225], "log10_Pa": {"r²SCAN-D4": [-3.4, 1.1, 2.5, 3.7], "r²SCAN+rVV10": [-4.6, 0.2, 1.8, 3.0], "PBE0-D4": [2.1]}, "K_at_which_it_is_133_Pa_(1_Torr)": {"rev-vdW-DF2": 451, "r²SCAN-D4": 433, "r²SCAN+rVV10": 460, "PBE0-D4": 451, "range": "27 K, 6% of their mean size"}}, "parts_of_the_first_static_energy_kJ_per_mol": {"parting_the_rigid_molecules_in_rev-vdW-DF2": 123.0, "their_relaxing_in_the_gas_in_rev-vdW-DF2": -11.4, "the_D4_term_of_r²SCAN-D4": 29.2, "the_D4_term_of_PBE0-D4": 59.0}, "in_rev-vdW-DF2": {"mean_bonds_Å": {"measured": {"Al–Cl": 2.111, "Al–N": 1.921}, "relaxed_crystal": {"Al–Cl": 2.14, "Al–N": 1.943}, "gas": {"Al–Cl": 2.121, "Al–N": 2.005}}, "crystal": {"density_g_per_cm3": 1.786, "short_contacts_between_molecules_Å": {"Cl···H": 2.45, "Cl···N": 3.37, "Cl···Cl": 3.57, "Cl···Al": 4.23}, "lowest_optical_modes_at_Γ_cm-1": "15 33 35 42 48 48 49 50 50 50 51 52", "space_group": "Pbca", "hall_symbol": "-P 2ac 2ab", "cell_Å_and_degrees": [9.801, 9.947, 11.471, 90.0, 90.0, 90.0], "fractional_sites": "Cl 0.4531 0.5775 0.1716; Cl 0.1500 0.4311 0.0652; Cl 0.2774 0.3227 0.3379; Al 0.3279 0.4006 0.1697; N 0.4407 0.2668 0.0926; H 0.3988 0.1714 0.0890; H 0.5342 0.2567 0.1335; H 0.4623 0.2938 0.0075"}, "gas": {"Al(NH3)Cl3": {"search": "The learned potential OrbMol-v2 relaxed 16 shaken starts, with any groups turned, and no other isomer tried. DFT relaxed the shape that it has in the crystal's start, and the potential's lowest. They ended within 0.3 kJ/mol.", "ligand_atoms_at_bonding_distance": "Al has 3 Cl and 1 N", "dipole_D": 6.17, "symmetry_within_0.3_Å": {"symmetry_number": 3}, "lowest_modes_cm-1": "68 115 115 151 151 186 362 482 526 526 696 696", "structure_Å": "Cl 0.772 -0.826 1.783; Cl -1.230 -1.240 -1.186; Cl 1.197 1.419 -1.005; Al -0.038 0.033 0.021; N -1.431 1.253 0.791; H -1.930 1.759 0.050; H -1.009 1.949 1.415; H -2.125 0.726 1.332"}}}, "run_times": ["r²SCAN single point on a molecule, to choose its spin, in VASP (8 atoms): 30 s on 16 vCPUs (AMD EPYC).", "rev-vdW-DF2 relaxation of a crystal and its cell in VASP (64 atoms): 235 s on 16 vCPUs (AMD EPYC).", "rev-vdW-DF2 force constants of a crystal by finite differences in VASP (128 atoms): 4,641 s on 16 vCPUs (AMD EPYC).", "phonons and free energies from the force constants, in Phonopy (64 atoms): 2 s on 4 vCPUs (Intel Xeon).", "single points on a crystal, up to r²SCAN+rVV10, in VASP (64 atoms): 182 s on 16 vCPUs (AMD EPYC).", "single points on a crystal, up to PBE0, in VASP (64 atoms): 830 s on 16 vCPUs (AMD EPYC).", "rev-vdW-DF2 single point on a molecule in its crystal's shape, in VASP (8 atoms): 49 s on 16 vCPUs (Intel Xeon).", "a search of a molecule's shapes, with the learned potential OrbMol-v2 (8 atoms): 16 s on 8 vCPUs (AMD EPYC).", "rev-vdW-DF2 relaxation of a molecule in VASP, 2 runs (8 atoms): 122 to 208 s each on 16 vCPUs (AMD EPYC).", "rev-vdW-DF2 force constants of a molecule by finite differences in VASP (8 atoms): 651 s on 16 vCPUs (AMD EPYC).", "single points on a molecule, up to r²SCAN+rVV10, in VASP (8 atoms): 163 s on 16 vCPUs (AMD EPYC).", "single points on a molecule, up to PBE0, in VASP (8 atoms): 80 s on 16 vCPUs (AMD EPYC)."]}